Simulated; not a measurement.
{"film": "amorphous InGaZnO₄ of low density (5.53 g/cm³)", "defect": "an oxygen vacancy", "method": "Plane-wave PAW DFT in VASP 6.6.1, with the potentials In_d, Ga_d_GW, Zn, O and H, at 450 eV, in a periodic amorphous cell of about 72 metal atoms, made self-consistent at the one k-point (¼, ¼, ¼). Each run begins with a rough one in PBEsol, which in a charged cell gives a BRMIX warning, as it starts from neutral atoms. Every run is a single point at a structure that r²SCAN relaxed in our DFT code, in a cell that a learned potential had quenched. A defect's structure is a minimum from a search about one site. It needn't be the lowest there, nor its charge the stable one. The cell has one defect for about 100 O, and a uniform background cancels any charge. Its O are matched to the perfect film's by the least movement, which also names any vacant site, and a distance from the defect is from the nearest of that site and its H. r²SCAN and LAK are meta-GGAs, and HSE06 is a screened hybrid. A shift is a core electron's binding energy, as XPS sees it, less its element's mean in the perfect cell. An initial-state shift has no hole, and is that of the depth of r²SCAN's 1s level, for the metals too. A shift with the hole comes from the cost in total energy of taking an electron from one atom's O 1s, In 3d, Ga 2p or Zn 2p shell and out of the cell, while the valence electrons relax, without spin, and the atoms and the other core electrons are held. That cost less the 1s level's depth is set against its mean over eight O, or two atoms of that metal, drawn at random from the perfect cell, and the difference is added to the initial-state shift. A defect's cell is aligned with the perfect one on the levels of the half of the atoms that lie furthest from the defect. The atoms described are any hydroxyl's O, the nearest metal to any H on metal and, where electrons are trapped, the nearby metal or pair of metals whose spheres gain most s electrons in r²SCAN. Beside an H, those must also match the metals that hold the electrons in our DFT code. If that leaves no O or no metal, the most changed one is added, which is that within 4 Å whose 1s level the defect moves most, up or down. In, Ga and Zn count as bonded to O within 2.65, 2.35 and 2.5 Å, and to H within 2.45, 2.2 and 2.25, and H to O within 1.3.", "film's_making": "The film is modelled by 8 cubic, periodic and stoichiometric cells of 168 atoms, with no surface and no hydrogen of their own. A learned potential cooled each from a melt, at 10 K/ps from 1,900 to 700 K, in a swollen box that it then released, which left it less dense, with wider voids. r²SCAN relaxed the cells to zero pressure, though a cube keeps a shear stress of about 1 GPa, and aged them: it put a vacancy (neutral, and +2) or a proton at each O, or a hydride beside each metal atom, relaxed, undid that and relaxed again, and kept any form that was over 0.04 eV lower with no O–O or metal–metal bond. A wider search can still find lower ones. A sputtered or ALD film isn't made so, and its structure may differ.", "known_errors": "An initial-state shift can have the wrong sign beside a defect: in our first 450 or so defects, r²SCAN's hole added 0.4 to 1.0 eV at a hydroxyl, and took 0.3 to 1.0 eV from a metal with trapped electrons, 0.2 ± 0.1 from a hydride's metal and 0.1 ± 0.2 from an O beside a vacancy. Beside a charged defect that was alone, with no free carriers, the shifts would be roughly 0.2 eV higher for each positive charge and lower for each negative one, which can be 100% of them, and that isn't added. The few drawn atoms leave the zero of the shifts with a hole unsure by about 0.04 eV, or 8% of a shift of 0.5 eV. In five defects' cells, a cutoff of 600 eV or four k-points moved r²SCAN's shifts by at most 0.01 eV, or 2% of their mean size. Between gases, such shifts were within about 5% of those of PySCF with all electrons, though each metal had only two or three gases. No larger cell was tried, and no second code has repeated a film.", "lab_check": "Against hydroxyls' measured O 1s shifts in eight crystalline hydroxides and oxyhydroxides, r²SCAN's were 14% (0.16 eV) off on average, mostly too small, which passes our bar of 25%. LAK's and HSE06's were 12% off. In amorphous InGaZnO₄, ZnGa₂O₄ and ZnAl₂O₄, seven separations of O 1s from a metal's line, less the same in that metal's own oxide, were 92% (0.23 eV) off in r²SCAN, which misses that bar, though the sources themselves scatter by 0.1 to 0.3 eV. The shifts of metal–metal bonds in GaSe and InSe had the right sign and were 33% too small, but are too few for a test. No shift at a vacancy or a hydride was checked.", "series": "XPS shifts: oxygen vacancies in amorphous InGaZnO₄ of low density (5.53 g/cm³)", "cell": {"name": "cell 4, site 114", "atoms_with_no_defect": "In24 Ga24 Zn24 O96", "side_Å": 13.16, "film's_density_g/cm³": 5.53}, "charge": "+2", "metals_about_the_vacant_site_in_the_perfect_film": "InGa2Zn", "atoms_within_4_Å_of_the_defect_or_described_below,_by_their_numbers_in_this_cell,_xyz_in_Å": "the vacant site: 0.00 0.00 0.00; O 147: -0.85 -0.30 -1.67; O 134: 2.27 -0.58 0.58; In 22: 1.05 0.31 2.16; Ga 24: -1.85 1.19 -1.11; Zn 66: -1.45 -1.88 -0.88; O 156: -2.25 1.04 0.67; Ga 35: 2.48 -0.05 -1.17; O 96: 0.26 2.14 1.77; O 94: 0.12 -1.36 2.79; O 105: 2.41 1.84 -1.18; Ga 33: -1.59 2.22 1.89; O 128: -0.97 2.69 -1.73; Zn 53: -1.48 -2.17 2.28; O 77: 2.01 -0.55 -2.87; O 104: -0.11 -3.14 -1.68; Zn 69: 0.98 2.88 -1.95; O 98: -1.88 -3.04 0.59; In 8: -0.08 -1.21 -3.45", "about_this_form": ["A wider search in r²SCAN has since found a lower form at this site and charge."], "atoms": [{"line": "O 1s of atom 77", "is": "the most changed O within 4 Å", "neighbours_(and_how_many_O_each_metal_has)": "Ga at 1.83 Å (4 O), Zn at 2.05 Å (5 O), Zn at 2.20 Å (5 O), In at 2.27 Å (6 O)", "from_the_defect_Å": 3.55, "in_the_perfect_film": "Ga at 1.80 Å (4 O), Zn at 1.99 Å (4 O), In at 2.17 Å (5 O)", "moved_from_there_Å": 0.8, "initial-state_shift_in_r²SCAN_eV": 0.19, "of_which_the_change_from_the_perfect_film_eV": 0.63, "shift_with_the_hole_eV": {"r²SCAN": 0.09, "LAK": 0.1, "HSE06": 0.08}}, {"line": "Ga 2p of atom 35", "is": "the most changed metal within 4 Å", "neighbours": "O at 1.83, 1.85, 1.89 and 1.90 Å; nearest metal Ga at 2.66 Å", "from_the_defect_Å": 2.74, "in_the_perfect_film": "O at 1.80, 1.86, 1.86 and 1.87 Å; nearest metal Zn at 3.01 Å", "moved_from_there_Å": 0.89, "initial-state_shift_in_r²SCAN_eV": 0.41, "of_which_the_change_from_the_perfect_film_eV": 0.52, "shift_with_the_hole_eV": {"r²SCAN": 0.41, "LAK": 0.41, "HSE06": 0.46}}], "other_atoms_within_4_Å": {"columns": "the atom (and its neighbours), its distance from the defect in Å, its initial-state shift in r²SCAN, and the change in that from the perfect film, in eV", "rows": ["O 147 (InGaZn, was InGaZn2) 1.90 0.19 0.34", "O 134 (InGa2) 2.41 0.86 0.61", "In 22 (4 O, was 5 O) 2.42 0.37 0.50", "Ga 24 (4 O, was 5 O) 2.46 -0.38 -0.30", "Zn 66 (4 O) 2.53 0.46 0.24", "O 156 (Ga2, was Ga2Zn) 2.57 -0.35 -0.35", "O 96 (InGaZn) 2.79 0.01 0.29", "O 94 (InZn2) 3.10 -0.25 0.14", "O 105 (Ga2Zn) 3.26 0.31 -0.21", "Ga 33 (4 O) 3.32 -0.33 -0.12", "O 128 (Ga2Zn) 3.34 0.02 -0.07", "Zn 53 (4 O) 3.48 -0.11 -0.10", "O 104 (InGaZn2, was GaZn2) 3.56 -0.12 0.06", "Zn 69 (4 O) 3.62 0.39 -0.22", "O 98 (Zn4, was Zn5) 3.62 0.32 -0.07", "In 8 (6 O, was 5 O) 3.66 0.01 0.14"]}, "initial-state_shifts_in_r²SCAN_of_the_cell's_95_O": {"mean_change_from_the_perfect_film_of_the_10_within_4_Å_eV": 0.14, "greatest_eV": {"here": 0.89, "at_the_same_sites_in_the_perfect_film": 0.95}, "number_over_+0.8_eV": {"here": 4, "at_the_same_sites_in_the_perfect_film": 4}}, "rough_addition_to_the_shifts_beside_the_defect_if_it_were_alone,_with_no_background_or_free_carriers,_as_a_point_charge_in_the_film's_calculated_static_permittivity_eV": 0.46, "mean_seconds_for_one_hole_on_16_vCPUs,_with_the_last_two_starting_from_r²SCAN's_orbitals": {"the start in PBEsol": 288, "r²SCAN": 480, "LAK": 564, "HSE06": 3292}, "run_times": ["r²SCAN ground state, with core levels and field gradients, in VASP, 2 runs (167 to 168 atoms): 605 to 648 s each on 16 vCPUs (AMD EPYC).", "single points with a core hole in r²SCAN, then LAK, then HSE06, in VASP, 2 runs (167 atoms): 4,389 to 4,863 s each on 16 vCPUs (AMD EPYC).", "LAK ground state, with core levels and field gradients, in VASP (167 atoms): 835 s on 16 vCPUs (AMD EPYC).", "HSE06 ground state, with core levels and field gradients, in VASP (167 atoms): 4,163 s on 16 vCPUs (Intel Xeon)."]}